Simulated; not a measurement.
{"formula": "Ba2Zn3SnGe4", "space_group": "P-4m2", "property": "relaxed structure and formation energy", "method": {"name": "r²SCAN", "program": "dft", "known_error": "On alloys and other crystals with few anions or none in our tests, it missed measured formation enthalpies by 0.05 eV per atom and volumes by 1.5% on average. Its competing phases and elements may have used any of our builds. Put on one zero, their energies agreed within 0.13 meV per atom in nine of ten, but about one magnetic run in fifty ended in another state."}, "notes": ["A learned potential took the relaxation's first steps, and DFT finished it. No distortion of lower symmetry was looked for, except any that an order of spins or orbitals brings, so the crystal may be unstable against one.", "The values with spin–orbit coupling rest on a further run, with no atom moved. All the others leave it out.", "The hull is built from a list of measured and predicted phases of these elements, in the same method. Most of those were relaxed by a learned potential and then loosely by DFT, which in a few left the potential's cell as it was.", "The states at the Fermi level are averaged over about 0.1 eV.", "A label such as Zn1 counts that element's sites, in the structure's order.", "The formation energy is relative to bcc Ba, hcp Zn, grey Sn and diamond Ge.", "Our list of phases has no other structure of this formula, so none was compared.", "r²SCAN puts grey tin, the reference for Sn, about 0.1 eV per atom too far below white tin, the metal (against the real difference in Mehl et al., arXiv:2010.07168). So a metal's formation energy can be about 0.1 eV too high for each Sn atom, as our fit to measured intermetallics also finds, with a wide scatter. That changes its energy above the hull only where elemental Sn is a competing phase."], "values": {"formation_energy_eV_per_atom": -0.378, "energy_above_hull_meV_per_atom": 61, "cohesive_energy_eV_per_atom": 3.1, "band_gap_eV": 0.0, "states_at_fermi_level_per_eV_per_atom": 0.2, "unenhanced_sommerfeld_coefficient_mJ_per_K2_per_mol_of_atoms": 0.47, "density_g_per_cm3": 6.29, "volume_Å3_per_atom": 23.23, "magnetic_order": "none", "formation_energy_with_spin_orbit_eV_per_atom": -0.378, "band_gap_with_spin_orbit_eV": 0.0, "states_at_fermi_level_with_spin_orbit_per_eV_per_atom": 0.2, "dimensions_of_bonding": 3, "is_polar": false, "nearest_neighbours_Å": {"Zn–Ge": 2.59, "Sn–Ge": 2.76, "Ba–Ge": 3.44}, "neighbours": {"Ba": "8 Ge (4 at 3.44 and 4 at 3.57 Å), 7 Zn (4 at 3.56, 2 at 3.61 and 1 at 3.75 Å) and 2 Sn at 3.61 Å [1 more Ge at 4.19 Å]", "Zn1": "4 Ge at 2.76 Å, 4 Sn at 3.32 Å and 4 Ba at 3.61 Å", "Zn2": "5 Ge (1 at 2.59 and 4 at 2.65 Å) and 5 Ba (4 at 3.56 and 1 at 3.75 Å)", "Sn": "4 Ge at 2.76 Å, 4 Zn at 3.32 Å and 4 Ba at 3.61 Å", "Ge1 and Ge2": "4 Zn at 2.65 Å, 4 Ge at 3.32 Å and 4 Ba at 3.44 Å", "Ge3": "3 Zn (1 at 2.59 and 2 at 2.76 Å), 2 Sn at 2.76 Å and 4 Ba at 3.57 Å [1 more Ba at 4.19 Å]"}, "lowest_mixture_of_other_formulas": [{"formula": "BaZn2Ge2", "space_group": "I4/mmm", "share_of_atoms": 0.75, "formation_energy_eV_per_atom": -0.446, "structure_is_from": "the Materials Project"}, {"formula": "BaSn2", "space_group": "P-3m1", "share_of_atoms": 0.15, "formation_energy_eV_per_atom": -0.696, "structure_is_from": "the Materials Project"}, {"formula": "Ge", "share_of_atoms": 0.1}], "energy_above_that_mixture_meV_per_atom": 61}, "structure": {"cell": {"a": 4.697, "c": 10.533}, "sites": [["Ba", "2g", 0, 0.5, 0.2609], ["Zn", "1a", 0, 0, 0], ["Zn", "2g", 0, 0.5, 0.6173], ["Sn", "1b", 0.5, 0.5, 0], ["Ge", "1c", 0.5, 0.5, 0.5], ["Ge", "1d", 0, 0, 0.5], ["Ge", "2g", 0, 0.5, 0.863]], "relaxed_in": "r²SCAN", "before_relaxation": {"source": "a calculated one from the Alexandria database", "space_group": "P-4m2", "cell": {"a": 4.731, "c": 10.675}, "sites": [["Ba", "2g", 0, 0.5, 0.2634], ["Zn", "1a", 0, 0, 0], ["Zn", "2g", 0, 0.5, 0.6156], ["Sn", "1b", 0.5, 0.5, 0], ["Ge", "1c", 0.5, 0.5, 0.5], ["Ge", "1d", 0, 0, 0.5], ["Ge", "2g", 0, 0.5, 0.8604]]}}, "notes_on_the_results": {"notes": ["No lower state came from starting with parallel spins."]}, "run_times": {"relaxation_and_ground_state": ["The learned potential PET-MAD, first guess at the structure, which DFT may not use (10 atoms): 10 s on 4 vCPUs (AMD EPYC).", "r²SCAN single point, 5 runs (10 atoms): from 14 s (144 k-points, light settings) to 24 s (384 k-points) on 4 vCPUs (AMD EPYC), summing to 88 s.", "r²SCAN relaxation (10 atoms, 192 k-points, 5 steps): 13 s on 16 vCPUs (AMD EPYC).", "r²SCAN single point with band energies (10 atoms, 196 k-points, bands at 121 k-points): 11 s on 16 vCPUs (AMD EPYC).", "r²SCAN single point with density of states (10 atoms, 72 k-points, 576-point k-mesh for the density of states): 21 s on 4 vCPUs (AMD EPYC).", "r²SCAN+SOC single point with density of states (10 atoms, 72 k-points, 576-point k-mesh for the density of states): 34 s on 16 vCPUs (AMD EPYC).", "Together these used 23 vCPU-minutes."]}}